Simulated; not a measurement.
{"material": "Zn₀.₄₃₇₅Cd₀.₅₆₂₅Se/In₀.₂₅Ga₀.₇₅As₀.₂₅P₀.₂₅Sb₀.₅ on InP(110)", "family": "junctions between semiconductors of different families", "design": {"substrate": "InP", "face": "110", "first": "Zn0.4375Cd0.5625Se", "second": "In0.25Ga0.75As0.25P0.25Sb0.5"}, "junction": "Zn₀.₄₃₇₅Cd₀.₅₆₂₅Se/In₀.₂₅Ga₀.₇₅As₀.₂₅P₀.₂₅Sb₀.₅ on InP(110)", "substrate": "InP", "face": "110", "method": "VASP. Each layer is strained to the substrate's lattice and relaxed in r²SCAN+rVV10. Its band edges are HSE06's, plus the shift that spin–orbit coupling gives the valence edge in r²SCAN. A superlattice of the two, relaxed in r²SCAN, lines them up. An alloy's conduction edge is the centre of its lowest unfolded valley. Its valence edge comes from the centre of its cell's three top levels, split again by the standard three-band formula, with its parents' calculated splitting under this strain and the cell's own strength of spin–orbit coupling.", "check_against_measurements": {"summary": "Against 14 measured junctions between families, the barrier for holes missed by 0.38 eV on average and by up to 0.75. Ten have germanium or its tin alloy as one side, six of them from one laboratory, and all ten steps came out too large in size. Only two join a III–V to a II–VI, and both came out about 0.2 eV too small. The other two, with silicon and copper chloride, came out 0.6 eV too small, and silicon-rich layers were left out of these rules after that was seen. Ten were measured on (001), where the offset depends on the interface's make-up, and all were calculated on (110). Barriers for electrons missed by 0.34 on average, their changes were no better than predicting none, and the gaps weren't scored.", "properties": {"barrier for holes": {"bar": "missed, with values 0.38 eV off on average against a bar of 0.34, though its error in a change is 0.17 where predicting no change has 0.49", "least_change_taken_as_resolved": "0.65 eV"}}, "failed": {"barrier for electrons": "an error in a change of 0.34 eV, against a bar of 0.17 and 0.33 for predicting no change"}}, "limits": "The atoms are at rest and the interfaces abrupt. Each layer is taken as coherent and uniform, whether or not it could be grown so. This method's gaps are mostly too small, by up to about 0.3 eV in cubic III–V compounds, 0.5 in cubic II–VI ones and 0.9 in ZnO, so it can close a narrow gap that is really open. Real interfaces between families mix and dope each other, which is left out. Against the centre of the top levels in cells of 256 atoms, in r²SCAN without spin–orbit coupling, an alloy's valence edge was mostly within 0.04 eV, but up to 0.12 too low in alloys of very unlike anions, whose highest, partly localised level lay up to 0.18 above it. The small cell also mixes the valleys, so the conduction edge can lie 0.3 eV above the cell's lowest level, and is then uncertain by about 0.1.", "definition": "A barrier is the step in energy that a carrier meets in passing from the first layer into the second, as the mean of the superlattice's two interfaces. For electrons it is the second layer's conduction edge less the first's, and for holes the first layer's valence edge less the second's.", "barriers_eV": {"HSE06": {"electrons": 0.377, "holes": -1.202}, "HSE06 with spin–orbit coupling": {"electrons": 0.377, "holes": -1.238}}, "alignment_as_calculated": "of type II, with electrons in the first layer and holes in the second, whose edges lie 0.45 eV apart (within the method's error of touching), though its smaller barrier is near enough to zero for the method's error to change the type", "first_layer": {"material": "Zn0.4375Cd0.5625Se", "cell": "one special quasirandom structure of 32 atoms", "unstrained_a_by_Vegards_law_A": 5.911, "mean_strain_in_plane_percent": -0.44, "strain_along_growth_axis_percent": 0.34, "mean_tensile_stress_in_plane_GPa": -0.3, "mean_bond_lengths_A": {"Cd–Se": 2.634, "Zn–Se": 2.462}, "band_gap_eV": {"HSE06": 1.797, "HSE06 with spin–orbit coupling": 1.684}, "HSE06_valleys_above_conduction_edge_eV": {"Γ": [0.0], "L": [1.65, 1.65, 1.59, 1.59], "X": [2.08, 2.09, 1.96], "Δ": [2.2, 2.2, 2.13]}, "splitting_of_top_two_valence_bands_from_its_parents_under_this_strain_eV": 0.028, "small_cells_own_highest_level_above_the_valence_edge_eV": 0.006, "structure_before_relaxing": {"cell_A": [[8.323, 0.0, 0.0], [0.0, 11.77, 0.0], [0.0, 0.0, 8.382]], "symbols": ["Zn", "Se", "Zn", "Se", "Cd", "Se", "Cd", "Se", "Zn", "Se", "Zn", "Se", "Cd", "Se", "Zn", "Se", "Zn", "Se", "Cd", "Se", "Cd", "Se", "Cd", "Se", "Cd", "Se", "Zn", "Se", "Cd", "Se", "Cd", "Se"], "positions_A": [[0.0, 0.0, 1.048], [0.0, 1.471, 3.143], [2.081, 2.942, 3.143], [2.081, 4.414, 1.048], [0.0, 0.0, 5.238], [0.0, 1.471, 7.334], [2.081, 2.942, 7.334], [2.081, 4.414, 5.238], [0.0, 5.885, 1.048], [0.0, 7.356, 3.143], [2.081, 8.828, 3.143], [2.081, 10.299, 1.048], [0.0, 5.885, 5.238], [0.0, 7.356, 7.334], [2.081, 8.828, 7.334], [2.081, 10.299, 5.238], [4.161, 0.0, 1.048], [4.161, 1.471, 3.143], [6.242, 2.942, 3.143], [6.242, 4.414, 1.048], [4.161, 0.0, 5.238], [4.161, 1.471, 7.334], [6.242, 2.942, 7.334], [6.242, 4.414, 5.238], [4.161, 5.885, 1.048], [4.161, 7.356, 3.143], [6.242, 8.828, 3.143], [6.242, 10.299, 1.048], [4.161, 5.885, 5.238], [4.161, 7.356, 7.334], [6.242, 8.828, 7.334], [6.242, 10.299, 5.238]]}, "structure_after_relaxing": {"cell_A": [[8.323, 0.0, 0.0], [0.0, 11.77, 0.0], [0.0, 0.0, 8.388]], "symbols": ["Zn", "Se", "Zn", "Se", "Cd", "Se", "Cd", "Se", "Zn", "Se", "Zn", "Se", "Cd", "Se", "Zn", "Se", "Zn", "Se", "Cd", "Se", "Cd", "Se", "Cd", "Se", "Cd", "Se", "Zn", "Se", "Cd", "Se", "Cd", "Se"], "positions_A": [[0.04, -0.066, 1.095], [0.114, 1.434, 3.031], [2.058, 2.913, 3.08], [1.966, 4.44, 1.167], [0.043, -0.046, 5.202], [0.004, 1.298, 7.456], [2.068, 2.923, 7.394], [2.078, 4.274, 5.12], [0.039, 5.962, 1.094], [0.003, 7.485, 3.024], [2.058, 8.864, 3.084], [2.081, 10.291, 1.054], [0.048, 5.966, 5.2], [0.123, 7.356, 7.46], [2.057, 8.857, 7.409], [2.062, 10.061, 5.247], [4.125, -0.058, 1.09], [4.039, 1.46, 3.021], [6.252, 2.908, 3.087], [6.355, 4.572, 1.052], [4.109, -0.054, 5.195], [4.162, 1.323, 7.454], [6.259, 2.912, 7.404], [6.243, 4.412, 5.246], [4.119, 5.944, 1.084], [4.164, 7.586, 3.122], [6.269, 8.868, 3.082], [6.245, 10.416, 1.177], [4.113, 5.953, 5.186], [4.051, 7.46, 7.342], [6.277, 8.871, 7.414], [6.25, 10.191, 5.129]]}}, "second_layer": {"material": "In0.25Ga0.75As0.25P0.25Sb0.5", "cell": "one special quasirandom structure of 32 atoms", "unstrained_a_by_Vegards_law_A": 5.934, "mean_strain_in_plane_percent": -0.83, "strain_along_growth_axis_percent": 0.48, "mean_tensile_stress_in_plane_GPa": -1.1, "mean_bond_lengths_A": {"Ga–As": 2.476, "Ga–P": 2.411, "Ga–Sb": 2.62, "In–As": 2.594, "In–P": 2.535, "In–Sb": 2.761}, "band_gap_eV": {"HSE06": 0.972, "HSE06 with spin–orbit coupling": 0.823}, "HSE06_valleys_above_conduction_edge_eV": {"Γ": [0.0], "L": [0.39, 0.41, 0.23, 0.25], "Δ": [0.72, 0.71, 0.49], "X": [0.8, 0.79, 0.53]}, "splitting_of_top_two_valence_bands_from_its_parents_under_this_strain_eV": 0.063, "small_cells_own_highest_level_above_the_valence_edge_eV": 0.025, "structure_before_relaxing": {"cell_A": [[8.323, 0.0, 0.0], [0.0, 11.77, 0.0], [0.0, 0.0, 8.434]], "symbols": ["Ga", "Sb", "Ga", "P", "Ga", "As", "Ga", "P", "In", "Sb", "Ga", "Sb", "Ga", "Sb", "In", "P", "Ga", "P", "Ga", "Sb", "Ga", "As", "Ga", "As", "In", "Sb", "Ga", "Sb", "In", "As", "Ga", "Sb"], "positions_A": [[0.0, 0.0, 1.054], [0.0, 1.471, 3.163], [2.081, 2.942, 3.163], [2.081, 4.414, 1.054], [0.0, 0.0, 5.271], [0.0, 1.471, 7.38], [2.081, 2.942, 7.38], [2.081, 4.414, 5.271], [0.0, 5.885, 1.054], [0.0, 7.356, 3.163], [2.081, 8.828, 3.163], [2.081, 10.299, 1.054], [0.0, 5.885, 5.271], [0.0, 7.356, 7.38], [2.081, 8.828, 7.38], [2.081, 10.299, 5.271], [4.161, 0.0, 1.054], [4.161, 1.471, 3.163], [6.242, 2.942, 3.163], [6.242, 4.414, 1.054], [4.161, 0.0, 5.271], [4.161, 1.471, 7.38], [6.242, 2.942, 7.38], [6.242, 4.414, 5.271], [4.161, 5.885, 1.054], [4.161, 7.356, 3.163], [6.242, 8.828, 3.163], [6.242, 10.299, 1.054], [4.161, 5.885, 5.271], [4.161, 7.356, 7.38], [6.242, 8.828, 7.38], [6.242, 10.299, 5.271]]}, "structure_after_relaxing": {"cell_A": [[8.323, 0.0, 0.0], [0.0, 11.77, 0.0], [0.0, 0.0, 8.432]], "symbols": ["Ga", "Sb", "Ga", "P", "Ga", "As", "Ga", "P", "In", "Sb", "Ga", "Sb", "Ga", "Sb", "In", "P", "Ga", "P", "Ga", "Sb", "Ga", "As", "Ga", "As", "In", "Sb", "Ga", "Sb", "In", "As", "Ga", "Sb"], "positions_A": [[-0.015, 0.149, 0.93], [0.007, 1.493, 3.179], [2.187, 2.973, 3.176], [2.143, 4.154, 1.036], [0.141, 0.024, 5.35], [0.051, 1.499, 7.321], [2.086, 2.937, 7.356], [2.03, 4.241, 5.282], [0.168, 5.716, 1.098], [0.075, 7.368, 3.305], [2.065, 9.076, 3.353], [2.096, 10.456, 1.123], [0.052, 5.595, 5.255], [-0.035, 7.268, 7.265], [2.159, 8.959, 7.219], [2.121, 10.513, 5.22], [4.156, 0.276, 1.121], [4.107, 1.533, 3.22], [6.087, 2.829, 3.294], [6.207, 4.177, 1.054], [4.037, 0.149, 5.211], [4.119, 1.502, 7.328], [6.248, 2.781, 7.254], [6.293, 4.243, 5.278], [4.019, 5.849, 0.978], [4.109, 7.478, 3.204], [6.281, 8.89, 3.175], [6.21, 10.381, 1.017], [4.122, 5.719, 5.333], [4.185, 7.367, 7.327], [6.145, 8.778, 7.352], [6.218, 10.403, 5.296]]}}, "superlattice_before_relaxing": {"cell_A": [[8.323, 0.0, 0.0], [0.0, 11.77, 0.0], [0.0, 0.0, 33.639]], "symbols": ["Zn", "Se", "Zn", "Se", "Cd", "Se", "Cd", "Se", "Zn", "Se", "Zn", "Se", "Cd", "Se", "Zn", "Se", "Zn", "Se", "Cd", "Se", "Cd", "Se", "Cd", "Se", "Cd", "Se", "Zn", "Se", "Cd", "Se", "Cd", "Se", "Zn", "Se", "Zn", "Se", "Cd", "Se", "Cd", "Se", "Zn", "Se", "Zn", "Se", "Cd", "Se", "Zn", "Se", "Zn", "Se", "Cd", "Se", "Cd", "Se", "Cd", "Se", "Cd", "Se", "Zn", "Se", "Cd", "Se", "Cd", "Se", "Ga", "Sb", "Ga", "P", "Ga", "As", "Ga", "P", "In", "Sb", "Ga", "Sb", "Ga", "Sb", "In", "P", "Ga", "P", "Ga", "Sb", "Ga", "As", "Ga", "As", "In", "Sb", "Ga", "Sb", "In", "As", "Ga", "Sb", "Ga", "Sb", "Ga", "P", "Ga", "As", "Ga", "P", "In", "Sb", "Ga", "Sb", "Ga", "Sb", "In", "P", "Ga", "P", "Ga", "Sb", "Ga", "As", "Ga", "As", "In", "Sb", "Ga", "Sb", "In", "As", "Ga", "Sb"], "positions_A": [[0.04, 11.704, 1.095], [0.114, 1.434, 3.031], [2.058, 2.913, 3.08], [1.966, 4.44, 1.167], [0.043, 11.724, 5.202], [0.004, 1.298, 7.456], [2.068, 2.923, 7.394], [2.078, 4.274, 5.12], [0.039, 5.962, 1.094], [0.003, 7.485, 3.024], [2.058, 8.864, 3.084], [2.081, 10.291, 1.054], [0.048, 5.966, 5.2], [0.123, 7.356, 7.46], [2.057, 8.857, 7.409], [2.062, 10.061, 5.247], [4.125, 11.712, 1.09], [4.039, 1.46, 3.021], [6.252, 2.908, 3.087], [6.355, 4.572, 1.052], [4.109, 11.716, 5.195], [4.162, 1.323, 7.454], [6.259, 2.912, 7.404], [6.243, 4.412, 5.246], [4.119, 5.944, 1.084], [4.164, 7.586, 3.122], [6.269, 8.868, 3.082], [6.245, 10.416, 1.177], [4.113, 5.953, 5.186], [4.051, 7.46, 7.342], [6.277, 8.871, 7.414], [6.25, 10.191, 5.129], [0.04, 11.704, 9.483], [0.114, 1.434, 11.419], [2.058, 2.913, 11.468], [1.966, 4.44, 9.555], [0.043, 11.724, 13.589], [0.004, 1.298, 15.844], [2.068, 2.923, 15.782], [2.078, 4.274, 13.508], [0.039, 5.962, 9.482], [0.003, 7.485, 11.412], [2.058, 8.864, 11.472], [2.081, 10.291, 9.442], [0.048, 5.966, 13.588], [0.123, 7.356, 15.848], [2.057, 8.857, 15.796], [2.062, 10.061, 13.634], [4.125, 11.712, 9.478], [4.039, 1.46, 11.409], [6.252, 2.908, 11.475], [6.355, 4.572, 9.439], [4.109, 11.716, 13.583], [4.162, 1.323, 15.841], [6.259, 2.912, 15.791], [6.243, 4.412, 13.634], [4.119, 5.944, 9.472], [4.164, 7.586, 11.509], [6.269, 8.868, 11.47], [6.245, 10.416, 9.565], [4.113, 5.953, 13.574], [4.051, 7.46, 15.729], [6.277, 8.871, 15.802], [6.25, 10.191, 13.517], [8.307, 0.149, 17.705], [0.007, 1.493, 19.955], [2.187, 2.973, 19.952], [2.143, 4.154, 17.812], [0.141, 0.024, 22.125], [0.051, 1.499, 24.096], [2.086, 2.937, 24.131], [2.03, 4.241, 22.057], [0.168, 5.716, 17.873], [0.075, 7.368, 20.08], [2.065, 9.076, 20.129], [2.096, 10.456, 17.898], [0.052, 5.595, 22.03], [8.288, 7.268, 24.04], [2.159, 8.959, 23.994], [2.121, 10.513, 21.995], [4.156, 0.276, 17.896], [4.107, 1.533, 19.995], [6.087, 2.829, 20.069], [6.207, 4.177, 17.829], [4.037, 0.149, 21.986], [4.119, 1.502, 24.104], [6.248, 2.781, 24.03], [6.293, 4.243, 22.054], [4.019, 5.849, 17.754], [4.109, 7.478, 19.979], [6.281, 8.89, 19.95], [6.21, 10.381, 17.793], [4.122, 5.719, 22.108], [4.185, 7.367, 24.102], [6.145, 8.778, 24.128], [6.218, 10.403, 22.071], [8.307, 0.149, 26.137], [0.007, 1.493, 28.387], [2.187, 2.973, 28.383], [2.143, 4.154, 26.244], [0.141, 0.024, 30.557], [0.051, 1.499, 32.528], [2.086, 2.937, 32.563], [2.03, 4.241, 30.489], [0.168, 5.716, 26.305], [0.075, 7.368, 28.512], [2.065, 9.076, 28.56], [2.096, 10.456, 26.33], [0.052, 5.595, 30.462], [8.288, 7.268, 32.472], [2.159, 8.959, 32.426], [2.121, 10.513, 30.427], [4.156, 0.276, 26.328], [4.107, 1.533, 28.427], [6.087, 2.829, 28.501], [6.207, 4.177, 26.261], [4.037, 0.149, 30.418], [4.119, 1.502, 32.536], [6.248, 2.781, 32.462], [6.293, 4.243, 30.486], [4.019, 5.849, 26.186], [4.109, 7.478, 28.411], [6.281, 8.89, 28.382], [6.21, 10.381, 26.225], [4.122, 5.719, 30.54], [4.185, 7.367, 32.534], [6.145, 8.778, 32.559], [6.218, 10.403, 30.503]]}, "superlattice_after_relaxing": {"cell_A": [[8.323, 0.0, 0.0], [0.0, 11.77, 0.0], [0.0, 0.0, 33.639]], "symbols": ["Zn", "Se", "Zn", "Se", "Cd", "Se", "Cd", "Se", "Zn", "Se", "Zn", "Se", "Cd", "Se", "Zn", "Se", "Zn", "Se", "Cd", "Se", "Cd", "Se", "Cd", "Se", "Cd", "Se", "Zn", "Se", "Cd", "Se", "Cd", "Se", "Zn", "Se", "Zn", "Se", "Cd", "Se", "Cd", "Se", "Zn", "Se", "Zn", "Se", "Cd", "Se", "Zn", "Se", "Zn", "Se", "Cd", "Se", "Cd", "Se", "Cd", "Se", "Cd", "Se", "Zn", "Se", "Cd", "Se", "Cd", "Se", "Ga", "Sb", "Ga", "P", "Ga", "As", "Ga", "P", "In", "Sb", "Ga", "Sb", "Ga", "Sb", "In", "P", "Ga", "P", "Ga", "Sb", "Ga", "As", "Ga", "As", "In", "Sb", "Ga", "Sb", "In", "As", "Ga", "Sb", "Ga", "Sb", "Ga", "P", "Ga", "As", "Ga", "P", "In", "Sb", "Ga", "Sb", "Ga", "Sb", "In", "P", "Ga", "P", "Ga", "Sb", "Ga", "As", "Ga", "As", "In", "Sb", "Ga", "Sb", "In", "As", "Ga", "Sb"], "positions_A": [[0.015, 11.771, 0.917], [0.093, 1.337, 2.982], [2.061, 2.779, 2.956], [1.995, 4.254, 0.97], [0.043, 11.614, 5.138], [0.003, 1.204, 7.381], [2.066, 2.835, 7.294], [2.072, 4.169, 4.997], [0.027, 5.773, 1.065], [-0.005, 7.355, 2.972], [2.058, 8.749, 3.029], [2.083, 10.376, 1.125], [0.05, 5.871, 5.16], [0.12, 7.253, 7.408], [2.058, 8.746, 7.346], [2.054, 9.944, 5.191], [4.142, 11.798, 0.869], [4.047, 1.347, 2.958], [6.234, 2.794, 3.037], [6.338, 4.307, 0.879], [4.099, 11.595, 5.126], [4.151, 1.22, 7.381], [6.249, 2.806, 7.303], [6.236, 4.33, 5.16], [4.145, 5.819, 1.012], [4.165, 7.468, 3.063], [6.264, 8.78, 2.956], [6.238, 10.339, 1.008], [4.096, 5.856, 5.137], [4.047, 7.35, 7.291], [6.271, 8.763, 7.309], [6.248, 10.083, 5.019], [0.036, 11.599, 9.401], [0.112, 1.306, 11.352], [2.054, 2.788, 11.417], [1.963, 4.317, 9.493], [0.046, 11.611, 13.542], [0.048, 1.333, 15.719], [2.112, 2.996, 15.921], [2.067, 4.121, 13.481], [0.038, 5.848, 9.416], [-0.003, 7.39, 11.324], [2.059, 8.758, 11.377], [2.077, 10.192, 9.361], [0.061, 5.828, 13.459], [0.126, 7.293, 15.678], [2.087, 8.795, 15.705], [2.064, 9.956, 13.53], [4.118, 11.611, 9.414], [4.035, 1.334, 11.369], [6.25, 2.774, 11.372], [6.355, 4.454, 9.35], [4.1, 11.608, 13.574], [4.117, 1.266, 15.837], [6.215, 2.845, 15.699], [6.247, 4.296, 13.511], [4.117, 5.821, 9.412], [4.165, 7.485, 11.433], [6.264, 8.788, 11.378], [6.239, 10.314, 9.46], [4.095, 5.784, 13.435], [4.019, 7.291, 15.61], [6.219, 8.78, 15.731], [6.243, 10.092, 13.431], [8.348, 0.117, 17.854], [0.031, 1.602, 20.013], [2.183, 3.112, 20.108], [2.134, 4.342, 18.053], [0.14, 0.148, 22.197], [0.056, 1.609, 24.175], [2.088, 3.047, 24.233], [2.037, 4.36, 22.185], [0.162, 5.883, 17.927], [0.083, 7.502, 20.153], [2.055, 9.217, 20.188], [2.094, 10.355, 17.827], [0.05, 5.694, 22.085], [8.279, 7.381, 24.092], [2.154, 9.068, 24.056], [2.119, 10.64, 22.064], [4.115, 0.207, 18.121], [4.093, 1.643, 20.085], [6.098, 2.938, 20.138], [6.213, 4.357, 17.954], [4.04, 0.269, 22.079], [4.121, 1.613, 24.191], [6.252, 2.889, 24.13], [6.3, 4.327, 22.142], [4.021, 5.975, 17.877], [4.109, 7.635, 20.063], [6.295, 9.011, 20.078], [6.214, 10.447, 17.912], [4.139, 5.825, 22.155], [4.186, 7.477, 24.156], [6.14, 8.893, 24.225], [6.219, 10.529, 22.182], [8.315, 0.248, 26.206], [0.016, 1.611, 28.44], [2.196, 3.094, 28.431], [2.147, 4.28, 26.314], [0.136, 0.13, 30.591], [0.041, 1.492, 32.619], [2.055, 2.917, 32.456], [2.044, 4.363, 30.523], [0.177, 5.844, 26.368], [0.084, 7.47, 28.596], [2.073, 9.18, 28.659], [2.099, 10.547, 26.412], [0.053, 5.713, 30.56], [8.283, 7.298, 32.647], [2.133, 8.999, 32.492], [2.126, 10.622, 30.529], [4.159, 0.368, 26.391], [4.11, 1.64, 28.462], [6.088, 2.941, 28.569], [6.217, 4.304, 26.343], [4.05, 0.269, 30.443], [4.135, 1.553, 32.559], [6.282, 2.841, 32.488], [6.294, 4.355, 30.56], [4.026, 5.967, 26.246], [4.105, 7.568, 28.49], [6.28, 8.971, 28.477], [6.218, 10.478, 26.328], [4.135, 5.871, 30.673], [4.215, 7.499, 32.696], [6.191, 8.866, 32.611], [6.222, 10.511, 30.576]]}, "run_times": ["r²SCAN+rVV10 relaxation of a strained layer in VASP, 2 runs (32 atoms): 1,544 to 1,960 s each on 16 vCPUs (AMD EPYC).", "r²SCAN and HSE06 levels of a strained layer in VASP, 2 runs (32 atoms): 1,977 to 2,995 s each on 16 vCPUs (AMD EPYC).", "r²SCAN levels of a strained layer, without and with spin–orbit coupling, in VASP, 2 runs (32 atoms): 902 to 1,042 s each on 16 vCPUs (AMD EPYC).", "r²SCAN relaxation of the superlattice in VASP, 2 runs (128 atoms): 1,888 to 4,279 s each on 60 vCPUs (AMD EPYC)."]}